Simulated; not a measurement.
{"formula": "In4As3P", "space_group": "P-43m", "property": "Seebeck coefficient against doping and temperature", "of": {"carriers": "electrons"}, "method": {"name": "Boltzmann equation at a constant relaxation time, on r²SCAN's bands with spin–orbit coupling and without rVV10", "program": "The DFT code and BoltzTraP2 26.3.1", "known_error": "In our tests on 18 doped crystals with gaps under 1 eV in r²SCAN, it missed 76 measured coefficients by 24 μV/K in the median, and nine in ten by under 100."}, "notes": ["BoltzTraP2 interpolated the bands from 107 k-points that symmetry leaves distinct, and misses further points near the edges by about 1 meV.", "The undoped values hang on the gap, and the coefficient above all on the assumption that electrons and holes have the same relaxation time. At 300 K they hold only for a perfect crystal, since a real one's defects can outnumber so few carriers.", "Each mass is that of one parabolic band with as many electrons and the same conductivity or Seebeck coefficient. Those are of the electrons alone, and count the undoped crystal's own among them.", "While one sign of carrier conducts, the coefficient depends on how the relaxation time changes with energy, and not on its length. The second set of values has scattering in proportion to the density of states, which in doped crystals missed measurements by more, nearly always falling short, and sometimes had the wrong sign.", "Doping only moves the Fermi level in the static crystal's bands, which is crude at 10²¹ per cm³. Phonon drag and polarons are left out, and whether the crystal can be so doped or so heated isn't calculated."], "caution": "Some of these results are doubtful; see the notes after them.", "values": {"net_doping_per_cm3": [1e+18, 1e+19, 1e+20, 1e+21], "seebeck_coefficient_microvolt_per_K": {"300 K": [-94, -35, null, null], "600 K": [-164, -69, null, null], "900 K": [-144, -102, null, null]}, "seebeck_coefficient_with_scattering_by_density_of_states_microvolt_per_K": {"300 K": [-37, -1, null, null], "600 K": [-89, -7, null, null], "900 K": [-97, -20, null, null]}, "conductivity_over_relaxation_time_1e18_per_ohm_m_s": {"300 K": [0.65, 3.6, null, null], "600 K": [0.59, 3.4, null, null], "900 K": [0.9, 3.3, null, null]}, "undoped_seebeck_coefficient_microvolt_per_K": {"300 K": -390, "600 K": -190, "900 K": -127}, "undoped_seebeck_coefficient_with_scattering_by_density_of_states_microvolt_per_K": {"300 K": -414, "600 K": -184, "900 K": -118}, "undoped_conductivity_over_relaxation_time_1e18_per_ohm_m_s": {"300 K": 0.0048, "600 K": 0.18, "900 K": 0.71}, "undoped_carriers_of_each_sign_per_cm3": {"300 K": 5200000000000000.0, "600 K": 2.7e+17, "900 K": 1.4e+18}, "fermi_level_above_the_conduction_band_bottom_eV": {"300 K": [0.1, 0.33, null, null], "600 K": [0.07, 0.32, null, null], "900 K": [0.08, 0.29, null, null]}, "conductivity_mass_in_electron_masses": {"300 K": [0.044, 0.079, null, null], "600 K": [0.051, 0.082, null, null], "900 K": [0.063, 0.087, null, null]}, "seebeck_mass_in_electron_masses": {"300 K": [0.033, 0.054, null, null], "600 K": [0.037, 0.055, null, null], "900 K": [0.044, 0.058, null, null]}, "highest_power_factor_over_relaxation_time_1e10_W_per_m_K2_s": {"300 K": 0.59, "600 K": 1.7, "900 K": 3.4}, "doping_at_that_power_factor_per_cm3": {"300 K": 4e+17, "600 K": 3e+18, "900 K": 2e+19}, "seebeck_coefficient_at_that_power_factor_microvolt_per_K": {"300 K": -136, "600 K": -113, "900 K": -87}, "with_a_coefficient_of_at_least_100_microvolt_per_K": {"highest_power_factor_over_relaxation_time_1e10_W_per_m_K2_s": {"900 K": 3.4}, "doping_at_that_power_factor_per_cm3": {"900 K": 1e+19}, "seebeck_coefficient_at_that_power_factor_microvolt_per_K": {"900 K": -100}}, "gap_of_these_bands_eV": 0.29}, "structure": {"cell": {"a": 6.032}, "sites": [["In", "4e", 0.246, 0.246, 0.246], ["As", "3c", 0, 0.5, 0.5], ["P", "1a", 0, 0, 0]], "relaxed_in": "r²SCAN+rVV10", "starting_structure": "an ordered model of a disordered alloy, made by putting other elements into a structure from the Materials Project or the Crystallography Open Database and relaxing it with the learned potential PET-OMat"}, "ground_state": {"method": "r²SCAN+rVV10", "program": "dft", "energy_above_hull_meV_per_atom": 3, "magnetic_order": "none"}, "notes_on_the_results": {"notes": ["The undoped crystal's own electrons and holes change the coefficient by 10 μV/K or more up to 10¹⁸ per cm³ at 900 K, and the second set's often at heavier doping and lower temperature too. Those values hang on the gap, and on giving electrons and holes the same relaxation time. r²SCAN usually makes a gap too narrow. HSE06 gives these bands a gap of 0.57 eV.", "The bands have a gap of 0.29 eV, against a gap of 0.37 eV without spin–orbit coupling.", "Within 0.3 eV of their bottom, the conduction bands have minima at Γ (one valley).", "A null Seebeck coefficient at one doping is where the Fermi level would lie over 0.5 eV beyond the gap, which wasn't calculated.", "The highest power factor is sought among the dopings of 10¹⁷ to 10²¹ per cm³ that give the coefficient the carriers' own sign, and leave the Fermi level within 0.5 eV of the gap. At 900 K its coefficient is under 100 μV/K in size, so the carriers' own conduction of heat would leave a poor thermoelectric.", "The remaining notes are on the crystal's structure and ground state.", "In r²SCAN+rVV10, a gap as narrow as this crystal's is often half the real one, or less."]}, "run_times": {"this_property": ["r²SCAN single point, 2 runs (8 atoms): 6 s (54 k-points) and 9 s (256 k-points) on 4 vCPUs (AMD EPYC).", "r²SCAN single point with band energies, 3 runs (8 atoms, 5×5×5 k-mesh): from 6 s (bands at 2 k-points) to 11 s (bands at 36 k-points) on 4 vCPUs (AMD EPYC), summing to 26 s.", "r²SCAN+SOC single point with band energies, 3 runs (8 atoms, 5×5×5 k-mesh): from 9 s (bands at 19 k-points) to 22 s (bands at 51 k-points) on 16 vCPUs (AMD EPYC), summing to 44 s.", "r²SCAN+SOC single point with band energies (8 atoms, 5×5×5 k-mesh, bands at 8 k-points): 19 s on 4 vCPUs (AMD EPYC).", "BoltzTraP2, band interpolation and Boltzmann transport (8 atoms, 18 bands, 107 irreducible k-points): 11 s on 4 vCPUs (AMD EPYC).", "BoltzTraP2, band interpolation and search for valleys (8 atoms, 18 bands, 107 irreducible k-points): 7 s on 4 vCPUs (AMD EPYC).", "Together these used 17 vCPU-minutes."]}}